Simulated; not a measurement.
{"formula": "SrHf(BO3)2", "space_group": "R-3", "property": "effective masses", "method": {"name": "r²SCAN without spin–orbit coupling or phonons, as the bare bands' conductivity masses, averaged over each edge's carriers at 300 K", "program": "The DFT code and BoltzTraP2 26.3.1", "known_error": "In our tests against HSE06 with spin–orbit coupling, r²SCAN's mean masses were 8% off for the electrons of 12 semiconductors and 13% off for the holes of nine, which were mostly too light."}, "notes": ["A carrier's mass is the harmonic mean over directions.", "The distance to the next band is the least at one k-point, among the states within 0.1 eV of the edge.", "Coordinates of k are in the reciprocal axes of the conventional cell.", "The remaining notes are on the crystal's structure and ground state.", "The gap in r²SCAN is typically 20 to 30% too narrow, by our tests."], "values": {"electron_mass_mₑ": 1.6, "electron_masses_by_direction_mₑ": {"in the ab plane": 1.3, "along c": 2.5}, "electron_density_of_states_mass_mₑ": 1.9, "effective_density_of_conduction_states_at_300_K_per_cm3": 6.6e+19, "conduction_bottom_at": "zone-boundary point k = (0, 0, 1.5)", "distance_to_the_next_conduction_band_eV": 0.39, "hole_mass_mₑ": 2.2, "hole_masses_by_direction_mₑ": {"in the ab plane": 1.8, "along c": 4.2}, "hole_density_of_states_mass_mₑ": 4.6, "effective_density_of_valence_states_at_300_K_per_cm3": 2.5e+20, "valence_top_at": "zone-boundary point k = (0, 0.5, 1)", "distance_to_the_next_valence_band_eV": 0.28}, "structure": {"cell": {"a": 5.033, "c": 16.597}, "sites": [["Sr", "3a", 0, 0, 0], ["Hf", "3b", 0, 0, 0.5], ["B", "6c", 0, 0, 0.2395], ["O", "18f", 0.0361, 0.4272, 0.9075]], "relaxed_in": "r²SCAN", "starting_structure": "a calculated one, made by putting other elements into a structure from the Materials Project or the Crystallography Open Database and relaxing it with the learned potential PET-OMat"}, "ground_state": {"method": "r²SCAN", "program": "dft", "energy_above_hull_meV_per_atom": 0, "magnetic_order": "none"}, "run_times": {"this_property": ["r²SCAN single point with band energies, 2 runs (10 atoms, 81 k-points): 9 s (bands at 78 k-points) and 9 s (bands at 106 k-points) on 4 vCPUs (AMD EPYC).", "r²SCAN single point with band energies, 3 runs (10 atoms, 81 k-points): from 5 s (bands at 295 k-points) to 8 s (bands at 320 k-points) on 16 vCPUs (AMD EPYC), summing to 19 s.", "BoltzTraP2, band interpolation and Boltzmann transport (10 atoms, 6 bands, 443 irreducible k-points): 10 s on 4 vCPUs (Intel Xeon).", "Together these used 6.9 vCPU-minutes."]}}